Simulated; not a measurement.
{"material": "amorphous Ge₁₁Se₈₁Te₈", "nominal_atomic_percent": {"Ge": 11.0, "Se": 81.0, "Te": 8.0}, "how_its_cells_were_made": "A learned potential (a NEP) cooled 6 melts of about 100 atoms (starting temperature 1200 K) at 0.7 K/ps, under 0.3 GPa, and another, PET-MAD, annealed them. VASP, in r²SCAN+rVV10 without spin, then relaxed each glass's atoms and volume at 0 K. The melts were cooled under a load, which was chosen to bring six trial glasses near their measured densities. So fast a quench leaves more disorder than a real glass has, and the composition may really crystallise or unmix.", "cell": "Number 3 of 6. One cell's values scatter about the glass's.", "atoms_in_the_cell": {"Ge": 11, "Se": 81, "Te": 8}, "structure": {"method": "A learned potential's quench, last relaxed in r²SCAN+rVV10 by our DFT code.", "cubic_cell_side_angstrom": 14.536, "positions_angstrom": {"Ge": [[10.86, 13.19, 13.43], [3.56, 14.13, 13.93], [13.94, 4.33, 10.82], [1.18, 2.22, 8.19], [3.91, 9.67, 8.93], [6.25, 7.47, 4.94], [2.36, 6.21, 13.78], [1.78, 7.14, 10.21], [7.57, 9.53, 2.55], [11.05, 12.51, 9.81], [7.56, 7.63, 14.0]], "Se": [[12.06, 6.28, 7.27], [2.35, 6.41, 8.04], [3.76, 0.15, 6.74], [9.93, 0.9, 4.17], [13.46, 13.81, 4.08], [7.37, 1.38, 11.36], [11.66, 0.83, 12.89], [9.99, 11.38, 7.95], [4.46, 7.47, 8.1], [8.94, 2.31, 8.38], [13.72, 0.29, 11.84], [7.85, 7.25, 3.2], [5.64, 10.52, 10.38], [4.26, 0.12, 4.46], [10.65, 4.7, 3.92], [1.59, 12.5, 3.03], [12.93, 7.91, 5.81], [12.13, 3.79, 9.34], [0.68, 14.45, 8.61], [10.81, 2.9, 5.36], [1.92, 10.81, 14.39], [7.73, 7.92, 11.64], [4.47, 8.79, 4.1], [3.43, 2.39, 7.43], [3.41, 6.16, 11.65], [0.18, 7.2, 13.99], [4.1, 3.02, 0.53], [10.32, 4.17, 10.94], [13.27, 11.6, 10.14], [5.38, 5.35, 5.54], [10.73, 9.6, 4.32], [2.99, 12.8, 11.98], [3.75, 7.67, 0.53], [1.43, 14.48, 0.45], [14.07, 6.77, 10.8], [14.08, 3.23, 6.74], [7.95, 0.37, 9.36], [12.45, 12.52, 2.41], [3.19, 11.3, 1.85], [0.18, 6.94, 1.82], [2.03, 4.09, 0.32], [8.14, 6.79, 7.82], [3.77, 11.28, 7.19], [3.5, 9.38, 13.47], [7.36, 4.09, 5.11], [9.63, 12.15, 11.68], [9.69, 7.16, 0.43], [13.52, 9.24, 7.75], [6.82, 9.73, 0.31], [10.62, 13.71, 5.49], [1.34, 8.64, 2.9], [1.87, 9.52, 10.13], [8.61, 4.08, 1.09], [12.1, 8.78, 2.62], [6.22, 3.37, 10.58], [13.18, 3.81, 13.0], [12.96, 10.44, 12.14], [9.36, 11.02, 3.03], [5.99, 10.59, 4.01], [6.91, 2.55, 3.4], [11.5, 5.48, 12.48], [4.41, 1.72, 13.13], [1.5, 3.39, 10.24], [8.73, 13.04, 6.92], [6.59, 0.47, 4.46], [1.18, 2.27, 3.32], [10.62, 9.07, 13.94], [0.09, 11.03, 6.82], [13.07, 14.34, 7.62], [0.73, 1.35, 13.21], [12.86, 11.92, 14.0], [7.49, 0.24, 0.11], [6.06, 5.76, 14.14], [10.32, 7.44, 8.37], [5.89, 12.56, 9.33], [6.87, 3.38, 8.28], [2.12, 10.04, 6.06], [10.53, 2.78, 0.85], [7.24, 8.71, 6.74], [9.35, 13.52, 0.81], [11.48, 0.27, 9.29]], "Te": [[12.24, 4.43, 1.86], [10.26, 8.28, 11.54], [13.31, 1.61, 2.85], [5.44, 13.19, 0.96], [3.99, 14.24, 10.19], [7.77, 4.13, 13.14], [0.89, 4.27, 4.88], [14.02, 10.49, 3.34]]}}, "density": {"method": "The volume that VASP's r²SCAN+rVV10 gave after the learned potential's quench.", "known_error": "It was about 4% under the measured density in 32 chalcogenide glasses and films.", "g_per_cm3": 4.44}, "thermal_conductivity": {"method": "Calculated by the harmonic theory of Allen and Feldman, in r²SCAN+rVV10 without spin, by our plane-wave PAW DFT code. That relaxed the cell's atoms again at its volume, to 0.003 eV/Å, and found its force constants by perturbation theory, at 300 eV and Γ. They were interpolated to 4×4×4 wavevectors, with the long-ranged forces of the Born charges. A mode's diffusivity sums its couplings to the others by the heat flux, and we gave that sum's delta function a Gaussian's standard deviation of 0.35 meV, which is four spacings of the lower half of the modes. The modes have Bose–Einstein statistics, and the structure is frozen at every temperature. Anharmonicity, the long free paths of sound waves, any electrons' heat and a film's interfaces are left out.", "known_error": "It usually reads low, and it failed its check on changes. For about 35 chalcogenide glasses and films at room temperature, it gave a median of about 0.75 of the measured value, and 0.6 to 1.15 for eight in ten. Most bulk selenides read about 0.7, as did Ge₂Sb₂Te₅, the best-measured film, while one laboratory's films and two Te-rich glasses mostly read high. It followed the changes among bulk Ge–Ga–Se glasses, but among like tellurides it did worse than assuming none. Other temperatures are unchecked, and many such glasses soften or crystallise below 600 K.", "at_300_k_w_per_m_k": 0.136, "along_x_y_and_z_at_300_k_w_per_m_k": [0.136, 0.131, 0.14], "by_temperature_w_per_m_k": {"100 K": 0.126, "150 K": 0.132, "200 K": 0.134, "250 K": 0.135, "300 K": 0.136, "400 K": 0.136, "500 K": 0.137, "600 K": 0.137}}, "dielectric_response": {"method": "Perturbation theory in r²SCAN+rVV10 by our DFT code, on one shifted k-point, with the ions' part from the harmonic modes at Γ. One soft mode can dominate that part in a cell.", "known_error": "These weren't checked against measurements, and defect levels in a quenched cell's gap can inflate them. In 99 chalcogenide cells the electronic constant was a median 6% above that of a method in VASP, and the static one 9%. In this cell, the program warned that the k-points may be too few for this response.", "electronic_dielectric_constant": 8.54, "static_dielectric_constant": 11.3, "mean_born_charges_e": {"Ge": 2.48, "Se": -0.42, "Te": 0.86}}, "run_times": ["r²SCAN+rVV10 relaxation, perturbation theory with a field and Allen–Feldman sums in our DFT code (100 atoms): 1,249 s on 16 vCPUs (AMD EPYC)."]}